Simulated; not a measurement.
{"formula": "Na2SO4", "space_group": "Pnma", "property": "band gap", "method": {"name": "HSE06, without phonons or spin–orbit coupling, but for the values that name the coupling", "program": "dft"}, "notes": ["HSE06's band edges were sought on its k-mesh, at points where the ground state's bands lie at or near their edges, and where its own levels pointed to a narrower gap. So a place that symmetry doesn't fix is usually taken from those bands, and is only rough.", "Coordinates of k are in the reciprocal axes of the conventional cell.", "The remaining notes are on the crystal's structure and ground state.", "A real form can lie above another if it is made at high pressure or temperature. DFT can also misrank two forms, as r²SCAN puts rutile above anatase, and hcp Co above bcc."], "values": {"band_gap_eV": 7.19, "gap_type": "indirect", "valence_top_at": "near k = (0, 0, 0.4)", "conduction_bottom_at": "Γ", "least_direct_gap_eV": 7.23, "least_direct_gap_at": "Γ", "band_gap_with_spin_orbit_eV": 7.19}, "structure": {"cell": {"a": 9.481, "b": 6.976, "c": 5.217}, "sites": [["Na", "4a", 0, 0, 0], ["Na", "4c", 0.1436, 0.25, 0.4823], ["S", "4c", 0.3207, 0.25, 0.9892], ["O", "4c", 0.1639, 0.25, 0.9685], ["O", "4c", 0.3641, 0.25, 0.2631], ["O", "8d", 0.1231, 0.5773, 0.3616]], "relaxed_in": "r²SCAN", "starting_structure": "a calculated one from the Materials Project"}, "ground_state": {"method": "r²SCAN", "program": "dft", "energy_above_hull_meV_per_atom": 6, "band_gap_eV": 6.05, "magnetic_order": "none"}, "notes_on_the_results": {"notes": ["Spin–orbit coupling doesn't change the gap in r²SCAN on this structure, and so is taken not to change HSE06's.", "The remaining notes are on the crystal's structure and ground state.", "The crystal lies 6 meV per atom above another structure of this formula, a measured one (COD 9004092) in space group Fddd."], "on_the_method": {"known_error": "In our tests on 19 crystals other than halides to which it gave over 6 eV, HSE06 missed the measured gap, mostly an edge of absorption, by 0.65 eV on average, and was usually too narrow."}}, "run_times": {"this_property": ["HSE06 single point with band energies (28 atoms, 18 k-points, bands at 7 k-points): 33 s on 16 vCPUs (AMD EPYC).", "r²SCAN+SOC single point with band energies (28 atoms, 36 k-points, with a search for the band edges over many further k-points): 18 s on 16 vCPUs (AMD EPYC).", "Together these used 14 vCPU-minutes.", "Of these, the runs added for a study of the band edges with spin–orbit coupling (methods run: r²SCAN+SOC) used 4.8 vCPU-minutes.", "A calculation may also rest on runs that weren't added for it."]}}